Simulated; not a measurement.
{"formula": "SmH2", "space_group": "Fm-3m", "property": "vacancy", "of": {"defect": "Sm vacancy", "charge": 0}, "method": {"name": "r²SCAN supercell, relaxed in a fixed cell", "program": "our DFT code", "known_error": "In 25 pure metals the vacancy's energy was 0.3 eV from the measured one on average and up to 1.1 eV off; no alloy or metallic compound was checked, and of magnetic compounds only two oxides, whose O vacancies were 0.3 and 0.9 eV too high."}, "notes": ["It is in a supercell of 48 atoms that repeats every 9.3 Å.", "Its cell was run without spin, so no moment was looked for.", "The 4f electrons of Sm are held in the core, so their moments are left out, and their number can't change beside a vacancy.", "In the compound the chemical potential of Sm is at most its element's, and wherever it is lower, the vacancy costs less by as much.", "The remaining notes are on the crystal's structure and ground state.", "Sm is calculated as trivalent, with its 4f electrons held in the core, so their moment and levels are left out. Its PAW file is pslibrary's, regenerated with an added f projector that was set by agreement with VASP."], "values": {"formation_energy_with_its_atom_put_in_its_element_eV": 3.75, "the_same_with_no_atom_moved_eV": 4.19, "element_as": "rhombohedral Sm (space group R-3m)", "change_of_net_moment_without_4f_moments_muB": null}, "structure": {"cell": {"a": 5.372}, "sites": [["Sm", "4a", 0, 0, 0], ["H", "8c", 0.25, 0.25, 0.25]], "relaxed_in": "r²SCAN", "starting_structure": "a measured one from the Crystallography Open Database"}, "ground_state": {"method": "r²SCAN", "program": "our DFT code", "energy_above_hull_meV_per_atom": 0, "magnetic_order_without_4f_moments": "none"}, "notes_on_the_results": {"notes": ["Relaxing moves the nearest atoms: 8 H by 0.21 Å outwards.", "A learned potential (PET-OMat) gave DFT its first guess, and found no other low minimum by pushing the atoms around this vacancy."]}, "run_times": {"this_property": ["The learned potential PET-OMat, relaxations of a supercell with a vacancy (47 atoms, 1 defect position): 29 s on 16 vCPUs (AMD EPYC).", "Our DFT code, r²SCAN relaxation in a fixed cell, 2 runs (3×3×3 k-mesh): 5 s (47 atoms, 4 steps) and 8 s (48 atoms, 3 steps) on 16 vCPUs (AMD EPYC).", "Our DFT code, r²SCAN single point, 3 runs: from 3 s (3 atoms, 432 k-points) to 12 s (47 atoms, 3×3×3 k-mesh) on 4 vCPUs (AMD EPYC), summing to 22 s.", "Our DFT code, r²SCAN single point (47 atoms, 7×7×7 k-mesh): 12 s on 16 vCPUs (AMD EPYC).", "Together these used 16 vCPU-minutes.", "Its runs, timed or not, include those on the perfect crystal, but not any shared ones behind its element's energy."]}}